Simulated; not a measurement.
{"material": "amorphous SiO₂ on InP", "family": "amorphous insulators on silicon, germanium and other cubic channels", "design": {"channel": "InP", "host": "Si", "guest": null, "share": 0.4, "nitrogen": 0}, "what": "one periodic stack of amorphous SiO₂ and InP(001), with two interfaces", "formula": "In48O118P40Si53", "method": "A stack is periodic, with two abrupt interfaces on InP(001), and has no native oxide, interlayer, hydrogen or fixed charge. Both of the channel's faces end in In. The insulator has just enough extra anions to take the electrons of the faces' cut bonds. The insulator was melted and quenched between the faces by the learned potential PET-MAD, with every mass set to 25 u, under restraints that keep the channel whole, its back bonds free of anions, the anions apart and the film unpolarised. Then r²SCAN relaxed it for up to about eight steps at one k-point, with the channel's inner planes held, and lined up the two sides by the potentials at their atoms. The insulator's edges are medians over 6 cells of the glass alone, which PET-MAD quenched and r²SCAN relaxed. They are from PBE0 with 1/ε∞ of exact exchange, in one snapshot of PET-MAD's zero-point and 300 K vibrations. The channel's edges are HSE06's at r²SCAN's lattice, with the valence edge raised as spin–orbit coupling raises r²SCAN's. The code is our DFT code, but for the channel's lattice and spin–orbit shift and the glass's ε∞, which are VASP's.", "check_against_measurements": {"summary": "This method failed its check, against internal photoemission from one group on 12 channels and photoemission from seven groups on silicon. Between channels, a change in the insulator's conduction edge over the channel's valence edge was 0.68 eV off (root mean square), where 0.5 was allowed and predicting no change gives 0.70. A change of insulator was 0.69 eV off for electrons, against 0.64, and 0.87 for holes, against 0.92. Without silica, both were about twice as far off as predicting no change. Against internal photoemission, the conduction edges of insulators other than silica lay 0.5 eV too low on silicon, on average, and 0.5 eV too high on germanium. Barriers for holes were 0.7 eV too high on average, and Al₂O₃'s and HfO₂'s on silicon 0.9 to 2.3 eV too high. Nine of the alloy channels weren't compared, SiGe among them. The channel's gap, which the barrier for electrons subtracts, is unchecked, as are the density, the permittivity and the bonds.", "properties": {}}, "caveats": ["The potential feels no long-range field, and it sets where the ions near the interface end up, and so the interface's dipole. Melting eight pairs again in r²SCAN moved their mean barriers by up to 0.7 eV, and the standard errors leave that out.", "A stack has a gap if r²SCAN gives it over 0.3 eV at its one k-point. The others are averaged in, and the mean is unsound if they are the majority.", "By our own rule, a cell is partly crystallised if its cations' strongest Bragg peak is over half a perfect crystal's. Glassy ones have 0.15 to 0.4 of it, and some lie between.", "The hybrid's gaps of these glasses can miss those of real films by about 2 eV either way. Silica's is 9.9 eV against a measured 8.9 (Afanas'ev and Stesmans, 2000)."], "this_stack": {"electron_barrier_ev": 4.322, "hole_barrier_ev": 4.179, "r2scan_gap_at_one_k_point_ev": 1.794}, "mean_of_all_stacks": {"electron_barrier_ev": 4.368, "hole_barrier_ev": 4.132, "percent_with_a_gap": 70.0}, "partly_crystallised": false, "strongest_bragg_peak_of_the_cations": 0.243, "mean_atom_of_the_channel_faces": {"bonds_to_insulator_anions": 2.375, "bonds_to_insulator_cations": 0.125, "bonds_along_the_face": 0.0, "share_with_under_four_bonds": 0.0}, "largest_force_left_ev_angstrom": 0.054, "quench_ps": 13.8, "structure_from_learned_potential": {"lattice_angstrom": [[11.81, 0.0, 0.0], [0.0, 11.81, 0.0], [0.0, 0.0, 34.158]], "sites_fractional": [["In", 0.0008, 0.0126, 0.4246], ["In", 0.2539, 0.2356, 0.4265], ["In", 0.0071, 0.5144, 0.4203], ["In", 0.253, 0.7534, 0.4195], ["In", 0.4754, 0.0106, 0.4359], ["In", 0.7848, 0.2682, 0.4327], ["In", 0.4954, 0.495, 0.4263], ["In", 0.7983, 0.788, 0.4489], ["P", 0.1319, 0.3734, 0.387], ["P", 0.3805, 0.122, 0.3823], ["P", 0.1226, 0.8809, 0.3836], ["P", 0.3863, 0.6287, 0.3844], ["P", 0.6357, 0.3714, 0.39], ["P", 0.8772, 0.1368, 0.3838], ["P", 0.63, 0.8781, 0.3986], ["P", 0.8659, 0.6444, 0.391], ["In", 0.005, 0.2556, 0.343], ["In", 0.2518, 0.0003, 0.3425], ["In", 0.9959, 0.7502, 0.3444], ["In", 0.2534, 0.5016, 0.3443], ["In", 0.5084, 0.2544, 0.3447], ["In", 0.7446, 0.9967, 0.3486], ["In", 0.5176, 0.7646, 0.3471], ["In", 0.7527, 0.5055, 0.3469], ["P", 0.125, 0.125, 0.3025], ["P", 0.375, 0.375, 0.3025], ["P", 0.125, 0.625, 0.3025], ["P", 0.375, 0.875, 0.3025], ["P", 0.625, 0.125, 0.3025], ["P", 0.875, 0.375, 0.3025], ["P", 0.625, 0.625, 0.3025], ["P", 0.875, 0.875, 0.3025], ["In", 0.0, 0.0, 0.2593], ["In", 0.25, 0.25, 0.2593], ["In", 0.0, 0.5, 0.2593], ["In", 0.25, 0.75, 0.2593], ["In", 0.5, 0.0, 0.2593], ["In", 0.75, 0.25, 0.2593], ["In", 0.5, 0.5, 0.2593], ["In", 0.75, 0.75, 0.2593], ["P", 0.125, 0.375, 0.2161], ["P", 0.375, 0.125, 0.2161], ["P", 0.125, 0.875, 0.2161], ["P", 0.375, 0.625, 0.2161], ["P", 0.625, 0.375, 0.2161], ["P", 0.875, 0.125, 0.2161], ["P", 0.625, 0.875, 0.2161], ["P", 0.875, 0.625, 0.2161], ["In", 0.0, 0.25, 0.1729], ["In", 0.25, 0.0, 0.1729], ["In", 0.0, 0.75, 0.1729], ["In", 0.25, 0.5, 0.1729], ["In", 0.5, 0.25, 0.1729], ["In", 0.75, 0.0, 0.1729], ["In", 0.5, 0.75, 0.1729], ["In", 0.75, 0.5, 0.1729], ["P", 0.125, 0.125, 0.1297], ["P", 0.375, 0.375, 0.1297], ["P", 0.125, 0.625, 0.1297], ["P", 0.375, 0.875, 0.1297], ["P", 0.625, 0.125, 0.1297], ["P", 0.875, 0.375, 0.1297], ["P", 0.625, 0.625, 0.1297], ["P", 0.875, 0.875, 0.1297], ["In", 0.0014, 0.9995, 0.0879], ["In", 0.2485, 0.2492, 0.087], ["In", 0.9916, 0.5011, 0.0853], ["In", 0.2395, 0.7621, 0.0876], ["In", 0.4979, 0.9991, 0.0863], ["In", 0.7486, 0.2551, 0.0877], ["In", 0.5032, 0.5004, 0.0882], ["In", 0.7499, 0.752, 0.0828], ["P", 0.1076, 0.3563, 0.0465], ["P", 0.3722, 0.1211, 0.0423], ["P", 0.1097, 0.8726, 0.042], ["P", 0.3755, 0.6357, 0.0501], ["P", 0.6344, 0.3859, 0.0442], ["P", 0.8801, 0.1324, 0.0479], ["P", 0.6216, 0.8866, 0.0397], ["P", 0.8724, 0.6247, 0.04], ["In", 0.9876, 0.2234, 0.9915], ["In", 0.2401, 0.9929, 0.0024], ["In", 0.9774, 0.7611, 0.9906], ["In", 0.2288, 0.5085, 0.0229], ["In", 0.4941, 0.2668, 0.009], ["In", 0.7837, 0.0012, 0.0018], ["In", 0.5083, 0.7386, 0.0046], ["In", 0.743, 0.5128, 0.9942], ["Si", 0.4845, 0.6825, 0.7075], ["O", 0.3066, 0.8771, 0.9626], ["Si", 0.4873, 0.2527, 0.7605], ["O", 0.5052, 0.6269, 0.8178], ["O", 0.7773, 0.1969, 0.7992], ["O", 0.1763, 0.3603, 0.64], ["O", 0.3342, 0.3489, 0.5221], ["Si", 0.5044, 0.2861, 0.8491], ["Si", 0.8771, 0.4229, 0.5004], ["O", 0.0188, 0.7495, 0.6458], ["O", 0.1969, 0.8925, 0.8343], ["O", 0.434, 0.4836, 0.9287], ["O", 0.9043, 0.5438, 0.8129], ["Si", 0.3129, 0.0551, 0.5519], ["O", 0.9068, 0.5536, 0.6371], ["O", 0.2696, 0.5307, 0.7431], ["Si", 0.927, 0.1757, 0.7039], ["O", 0.2214, 0.5415, 0.5125], ["O", 0.2198, 0.6902, 0.9227], ["O", 0.8451, 0.9499, 0.9081], ["O", 0.1623, 0.3357, 0.8643], ["Si", 0.9698, 0.8917, 0.9039], ["O", 0.2181, 0.8369, 0.6497], ["O", 0.506, 0.5479, 0.6993], ["O", 0.4346, 0.7095, 0.9439], ["O", 0.462, 0.1609, 0.6308], ["Si", 0.1937, 0.4192, 0.8284], ["O", 0.3894, 0.7946, 0.6018], ["O", 0.1108, 0.5685, 0.6131], ["Si", 0.5775, 0.2229, 0.6442], ["O", 0.6673, 0.0678, 0.9271], ["O", 0.4374, 0.1029, 0.5429], ["O", 0.8273, 0.8437, 0.9915], ["O", 0.7273, 0.9237, 0.6775], ["O", 0.4111, 0.9493, 0.6543], ["Si", 0.2533, 0.4398, 0.5426], ["O", 0.8394, 0.1846, 0.5627], ["O", 0.7603, 0.4099, 0.774], ["Si", 0.5461, 0.0224, 0.5316], ["O", 0.1397, 0.9484, 0.4886], ["O", 0.2538, 0.7489, 0.4878], ["Si", 0.5744, 0.5496, 0.8476], ["O", 0.7041, 0.4983, 0.6671], ["Si", 0.745, 0.0481, 0.6591], ["O", 0.8657, 0.1003, 0.6709], ["O", 0.1181, 0.1399, 0.4548], ["O", 0.4036, 0.1644, 0.7375], ["Si", 0.1453, 0.5664, 0.7259], ["O", 0.4484, 0.1127, 0.9209], ["O", 0.8267, 0.7255, 0.5054], ["O", 0.2041, 0.058, 0.7406], ["O", 0.9847, 0.8918, 0.8565], ["O", 0.4287, 0.8479, 0.8142], ["Si", 0.2631, 0.8875, 0.4915], ["O", 0.7212, 0.5728, 0.5949], ["O", 0.5435, 0.3243, 0.4938], ["Si", 0.9295, 0.6695, 0.5286], ["Si", 0.1231, 0.0991, 0.9256], ["O", 0.1364, 0.3915, 0.5629], ["O", 0.5821, 0.5388, 0.4752], ["O", 0.6453, 0.1356, 0.6727], ["O", 0.0265, 0.5614, 0.9301], ["Si", 0.7916, 0.4691, 0.816], ["O", 0.8334, 0.2493, 0.7269], ["O", 0.8969, 0.9209, 0.4564], ["O", 0.5331, 0.4193, 0.848], ["O", 0.5229, 0.5302, 0.6234], ["Si", 0.4223, 0.7152, 0.7974], ["O", 0.5929, 0.2274, 0.8792], ["O", 0.3788, 0.2547, 0.8652], ["O", 0.2113, 0.1234, 0.53], ["O", 0.1316, 0.6211, 0.4469], ["O", 0.9892, 0.0885, 0.733], ["O", 0.3134, 0.288, 0.9356], ["O", 0.5796, 0.2583, 0.9571], ["Si", 0.3122, 0.8238, 0.8402], ["O", 0.323, 0.464, 0.8192], ["Si", 0.1277, 0.3385, 0.6841], ["O", 0.8061, 0.5092, 0.939], ["O", 0.0506, 0.9316, 0.781], ["O", 0.5652, 0.4721, 0.5501], ["Si", 0.0271, 0.5972, 0.8054], ["Si", 0.7744, 0.5831, 0.6388], ["O", 0.0769, 0.8945, 0.7053], ["O", 0.7007, 0.5586, 0.8313], ["Si", 0.3064, 0.4287, 0.7721], ["O", 0.3737, 0.3986, 0.9976], ["O", 0.8047, 0.1797, 0.4827], ["O", 0.0992, 0.464, 0.6993], ["O", 0.9886, 0.7818, 0.9297], ["O", 0.1367, 0.1197, 0.9728], ["O", 0.9352, 0.5351, 0.5167], ["O", 0.9473, 0.3176, 0.5174], ["Si", 0.1587, 0.6475, 0.4929], ["O", 0.2919, 0.0528, 0.5984], ["O", 0.1895, 0.3575, 0.7848], ["O", 0.067, 0.9799, 0.919], ["O", 0.3934, 0.7309, 0.6767], ["Si", 0.4093, 0.3043, 0.4853], ["O", 0.541, 0.9082, 0.5581], ["Si", 0.3634, 0.0698, 0.6386], ["Si", 0.834, 0.2362, 0.8405], ["Si", 0.513, 0.595, 0.9328], ["O", 0.2399, 0.1035, 0.9012], ["O", 0.9727, 0.2441, 0.8382], ["Si", 0.3192, 0.7838, 0.9292], ["O", 0.3342, 0.9055, 0.4511], ["O", 0.0564, 0.7094, 0.5145], ["O", 0.5483, 0.6858, 0.5659], ["O", 0.4379, 0.7045, 0.7511], ["O", 0.223, 0.4847, 0.9529], ["O", 0.7689, 0.712, 0.6549], ["Si", 0.7453, 0.2775, 0.7613], ["Si", 0.575, 0.1687, 0.9221], ["O", 0.9567, 0.3925, 0.8942], ["O", 0.1112, 0.526, 0.8333], ["O", 0.7889, 0.3645, 0.8467], ["O", 0.2208, 0.2788, 0.7128], ["Si", 0.5678, 0.4773, 0.6645], ["O", 0.6169, 0.2575, 0.7448], ["Si", 0.3396, 0.4117, 0.9521], ["O", 0.888, 0.4144, 0.4521], ["O", 0.5564, 0.9919, 0.4865], ["Si", 0.9325, 0.4599, 0.9347], ["O", 0.5998, 0.7544, 0.7012], ["O", 0.0533, 0.5805, 0.7598], ["O", 0.5458, 0.3417, 0.6655], ["Si", 0.5877, 0.5652, 0.5833], ["O", 0.3144, 0.9272, 0.5325], ["O", 0.3473, 0.8296, 0.886], ["Si", 0.8911, 0.1917, 0.5189], ["Si", 0.3531, 0.826, 0.6461], ["O", 0.2803, 0.1143, 0.6722], ["Si", 0.52, 0.8044, 0.5871], ["Si", 0.7225, 0.1419, 0.5812], ["Si", 0.1163, 0.0832, 0.4989], ["O", 0.046, 0.2039, 0.9115], ["O", 0.3009, 0.4844, 0.5854], ["O", 0.9922, 0.0983, 0.5167], ["O", 0.2963, 0.6997, 0.818], ["O", 0.3708, 0.3829, 0.4473], ["O", 0.5718, 0.6072, 0.891], ["O", 0.5921, 0.6013, 0.9719], ["O", 0.4212, 0.3729, 0.7561], ["O", 0.505, 0.2271, 0.8066], ["Si", 0.8024, 0.0764, 0.9162], ["O", 0.5974, 0.819, 0.6259], ["O", 0.0422, 0.729, 0.814], ["Si", 0.0823, 0.9907, 0.7397], ["O", 0.3734, 0.1797, 0.4702], ["O", 0.8607, 0.119, 0.957], ["O", 0.7434, 0.4141, 0.5096], ["Si", 0.115, 0.7915, 0.6766], ["O", 0.8126, 0.1557, 0.8779], ["Si", 0.3445, 0.1889, 0.9046], ["Si", 0.1759, 0.4506, 0.6048], ["Si", 0.068, 0.8609, 0.821], ["O", 0.6527, 0.0965, 0.5446], ["Si", 0.6726, 0.8041, 0.6649], ["Si", 0.0355, 0.2958, 0.8766], ["Si", 0.9956, 0.6419, 0.6172], ["Si", 0.2778, 0.1531, 0.7174], ["O", 0.9394, 0.6837, 0.5761], ["O", 0.7423, 0.0386, 0.6118], ["O", 0.0165, 0.2597, 0.6828], ["O", 0.9549, 0.3813, 0.9725], ["O", 0.1564, 0.6833, 0.7022], ["O", 0.6563, 0.2421, 0.6054], ["Si", 0.6094, 0.4418, 0.5068], ["O", 0.1299, 0.6422, 0.9921], ["Si", 0.1451, 0.6005, 0.9473]]}, "structure_after_r2scan": {"lattice_angstrom": [[11.81, 0.0, 0.0], [0.0, 11.81, 0.0], [0.0, 0.0, 34.158]], "sites_fractional": [["In", 0.9986, 0.0081, 0.4259], ["In", 0.2513, 0.2284, 0.428], ["In", 0.0038, 0.5092, 0.4208], ["In", 0.2511, 0.7487, 0.421], ["In", 0.4692, 0.0087, 0.4382], ["In", 0.7819, 0.2625, 0.4335], ["In", 0.4916, 0.4874, 0.4286], ["In", 0.7936, 0.7843, 0.4506], ["P", 0.1311, 0.3693, 0.3883], ["P", 0.3778, 0.1186, 0.3829], ["P", 0.1215, 0.8768, 0.3849], ["P", 0.3858, 0.6245, 0.3862], ["P", 0.6332, 0.3678, 0.3911], ["P", 0.8766, 0.1332, 0.3844], ["P", 0.6276, 0.8775, 0.4002], ["P", 0.8635, 0.6413, 0.3919], ["In", 0.0036, 0.2537, 0.3435], ["In", 0.2488, 0.9971, 0.3428], ["In", 0.9939, 0.7476, 0.345], ["In", 0.2517, 0.4996, 0.3451], ["In", 0.5055, 0.2521, 0.3451], ["In", 0.7427, 0.994, 0.349], ["In", 0.5161, 0.7628, 0.348], ["In", 0.7508, 0.503, 0.3473], ["P", 0.125, 0.125, 0.3025], ["P", 0.375, 0.375, 0.3025], ["P", 0.125, 0.625, 0.3025], ["P", 0.375, 0.875, 0.3025], ["P", 0.625, 0.125, 0.3025], ["P", 0.875, 0.375, 0.3025], ["P", 0.625, 0.625, 0.3025], ["P", 0.875, 0.875, 0.3025], ["In", 0.0, 0.0, 0.2593], ["In", 0.25, 0.25, 0.2593], ["In", 0.0, 0.5, 0.2593], ["In", 0.25, 0.75, 0.2593], ["In", 0.5, 0.0, 0.2593], ["In", 0.75, 0.25, 0.2593], ["In", 0.5, 0.5, 0.2593], ["In", 0.75, 0.75, 0.2593], ["P", 0.125, 0.375, 0.2161], ["P", 0.375, 0.125, 0.2161], ["P", 0.125, 0.875, 0.2161], ["P", 0.375, 0.625, 0.2161], ["P", 0.625, 0.375, 0.2161], ["P", 0.875, 0.125, 0.2161], ["P", 0.625, 0.875, 0.2161], ["P", 0.875, 0.625, 0.2161], ["In", 0.0, 0.25, 0.1729], ["In", 0.25, 0.0, 0.1729], ["In", 0.0, 0.75, 0.1729], ["In", 0.25, 0.5, 0.1729], ["In", 0.5, 0.25, 0.1729], ["In", 0.75, 0.0, 0.1729], ["In", 0.5, 0.75, 0.1729], ["In", 0.75, 0.5, 0.1729], ["P", 0.125, 0.125, 0.1297], ["P", 0.375, 0.375, 0.1297], ["P", 0.125, 0.625, 0.1297], ["P", 0.375, 0.875, 0.1297], ["P", 0.625, 0.125, 0.1297], ["P", 0.875, 0.375, 0.1297], ["P", 0.625, 0.625, 0.1297], ["P", 0.875, 0.875, 0.1297], ["In", 0.0002, 0.0006, 0.0874], ["In", 0.2467, 0.2509, 0.0868], ["In", 0.9917, 0.5001, 0.0852], ["In", 0.2401, 0.7619, 0.0876], ["In", 0.496, 0.0005, 0.0862], ["In", 0.7469, 0.2572, 0.0878], ["In", 0.5011, 0.5026, 0.0878], ["In", 0.7489, 0.7539, 0.0821], ["P", 0.1055, 0.3557, 0.0453], ["P", 0.3701, 0.1223, 0.042], ["P", 0.1106, 0.8729, 0.0419], ["P", 0.3744, 0.6375, 0.0484], ["P", 0.6352, 0.3893, 0.0438], ["P", 0.879, 0.1357, 0.0477], ["P", 0.6186, 0.8883, 0.0387], ["P", 0.8718, 0.6247, 0.04], ["In", 0.9852, 0.2231, 0.9906], ["In", 0.2406, 0.9928, 0.0021], ["In", 0.9784, 0.7618, 0.992], ["In", 0.227, 0.5091, 0.0222], ["In", 0.4944, 0.2677, 0.0102], ["In", 0.7788, 0.0056, 0.002], ["In", 0.503, 0.7434, 0.0023], ["In", 0.7433, 0.5148, 0.9934], ["Si", 0.4812, 0.6757, 0.7082], ["O", 0.3116, 0.8728, 0.9637], ["Si", 0.4836, 0.2454, 0.762], ["O", 0.5033, 0.628, 0.8172], ["O", 0.7744, 0.1896, 0.7979], ["O", 0.1777, 0.352, 0.6408], ["O", 0.3306, 0.336, 0.5236], ["Si", 0.5026, 0.2854, 0.8498], ["Si", 0.8744, 0.4145, 0.5009], ["O", 0.0172, 0.7417, 0.6469], ["O", 0.1891, 0.8868, 0.8338], ["O", 0.4386, 0.4792, 0.9293], ["O", 0.9008, 0.5342, 0.8114], ["Si", 0.3099, 0.043, 0.5541], ["O", 0.9059, 0.5456, 0.6395], ["O", 0.2692, 0.5249, 0.7436], ["Si", 0.9236, 0.1696, 0.703], ["O", 0.2213, 0.5293, 0.5121], ["O", 0.2166, 0.6933, 0.9222], ["O", 0.8449, 0.9482, 0.91], ["O", 0.1576, 0.331, 0.8647], ["Si", 0.9675, 0.8871, 0.9046], ["O", 0.2171, 0.8301, 0.6507], ["O", 0.5053, 0.5409, 0.7014], ["O", 0.4327, 0.7065, 0.9416], ["O", 0.4584, 0.1532, 0.6332], ["Si", 0.1888, 0.415, 0.8289], ["O", 0.3881, 0.7865, 0.6021], ["O", 0.1094, 0.5598, 0.6148], ["Si", 0.5748, 0.2157, 0.6453], ["O", 0.6642, 0.0646, 0.9264], ["O", 0.4344, 0.0904, 0.5451], ["O", 0.8326, 0.8495, 0.9958], ["O", 0.725, 0.9167, 0.6777], ["O", 0.4116, 0.9392, 0.6554], ["Si", 0.2513, 0.4298, 0.5433], ["O", 0.8349, 0.181, 0.5631], ["O", 0.7543, 0.4023, 0.7727], ["Si", 0.5438, 0.0121, 0.533], ["O", 0.1362, 0.9379, 0.491], ["O", 0.2528, 0.7393, 0.4894], ["Si", 0.5722, 0.5483, 0.8464], ["O", 0.7026, 0.4895, 0.6692], ["Si", 0.7428, 0.0406, 0.6589], ["O", 0.8643, 0.093, 0.67], ["O", 0.1176, 0.1312, 0.4572], ["O", 0.3979, 0.1567, 0.7403], ["Si", 0.145, 0.5599, 0.7262], ["O", 0.4462, 0.114, 0.9222], ["O", 0.8283, 0.7196, 0.5065], ["O", 0.1989, 0.0505, 0.7428], ["O", 0.9787, 0.8861, 0.8571], ["O", 0.4204, 0.8473, 0.813], ["Si", 0.2602, 0.878, 0.4935], ["O", 0.7201, 0.5652, 0.5973], ["O", 0.541, 0.3128, 0.4961], ["Si", 0.9284, 0.6605, 0.5301], ["Si", 0.1206, 0.0941, 0.925], ["O", 0.1337, 0.3836, 0.5639], ["O", 0.5761, 0.5283, 0.4784], ["O", 0.6443, 0.1282, 0.6732], ["O", 0.0303, 0.5547, 0.9267], ["Si", 0.7869, 0.462, 0.8143], ["O", 0.8283, 0.2425, 0.7255], ["O", 0.8974, 0.9131, 0.4576], ["O", 0.5287, 0.4187, 0.8467], ["O", 0.5215, 0.5241, 0.6255], ["Si", 0.4172, 0.7139, 0.7973], ["O", 0.5907, 0.2307, 0.8808], ["O", 0.3769, 0.2552, 0.8661], ["O", 0.2087, 0.1117, 0.5323], ["O", 0.1283, 0.6147, 0.448], ["O", 0.9852, 0.0832, 0.7325], ["O", 0.3107, 0.288, 0.9366], ["O", 0.5827, 0.2535, 0.959], ["Si", 0.3064, 0.8221, 0.84], ["O", 0.3179, 0.4609, 0.8202], ["Si", 0.1264, 0.331, 0.6845], ["O", 0.8078, 0.5113, 0.9383], ["O", 0.0408, 0.926, 0.7812], ["O", 0.5671, 0.4588, 0.553], ["Si", 0.0225, 0.591, 0.8053], ["Si", 0.7733, 0.5749, 0.6412], ["O", 0.075, 0.888, 0.706], ["O", 0.6977, 0.5537, 0.8292], ["Si", 0.3038, 0.4238, 0.7732], ["O", 0.3736, 0.3987, 0.9981], ["O", 0.8045, 0.1701, 0.4829], ["O", 0.0999, 0.4569, 0.6998], ["O", 0.9835, 0.7772, 0.9307], ["O", 0.1324, 0.1156, 0.9722], ["O", 0.9304, 0.5261, 0.5183], ["O", 0.9466, 0.3089, 0.5168], ["Si", 0.1581, 0.6374, 0.4939], ["O", 0.2894, 0.042, 0.6006], ["O", 0.1861, 0.3532, 0.7853], ["O", 0.0694, 0.9721, 0.9186], ["O", 0.3914, 0.7192, 0.6761], ["Si", 0.4075, 0.2929, 0.487], ["O", 0.5432, 0.8985, 0.5597], ["Si", 0.3619, 0.0599, 0.6405], ["Si", 0.8301, 0.2301, 0.8391], ["Si", 0.5141, 0.5937, 0.9319], ["O", 0.2388, 0.1029, 0.9017], ["O", 0.9688, 0.2401, 0.8369], ["Si", 0.3185, 0.7838, 0.9285], ["O", 0.3301, 0.8996, 0.4531], ["O", 0.0574, 0.6963, 0.5172], ["O", 0.5471, 0.6747, 0.5667], ["O", 0.4298, 0.7018, 0.751], ["O", 0.2272, 0.4889, 0.9527], ["O", 0.7674, 0.7032, 0.6578], ["Si", 0.7406, 0.2697, 0.7601], ["Si", 0.5737, 0.1678, 0.923], ["O", 0.95, 0.3848, 0.8938], ["O", 0.1059, 0.5214, 0.8339], ["O", 0.7834, 0.3579, 0.8453], ["O", 0.2168, 0.2694, 0.7137], ["Si", 0.5662, 0.4698, 0.6664], ["O", 0.6114, 0.2487, 0.7448], ["Si", 0.341, 0.4118, 0.9527], ["O", 0.8842, 0.4096, 0.4527], ["O", 0.5519, 0.9792, 0.4881], ["Si", 0.9323, 0.4583, 0.9333], ["O", 0.5955, 0.7497, 0.7026], ["O", 0.0537, 0.5742, 0.7602], ["O", 0.5436, 0.3343, 0.6669], ["Si", 0.5873, 0.5555, 0.5851], ["O", 0.311, 0.9151, 0.535], ["O", 0.3429, 0.8336, 0.8855], ["Si", 0.8892, 0.1836, 0.5195], ["Si", 0.3519, 0.8171, 0.6464], ["O", 0.2789, 0.1018, 0.6746], ["Si", 0.5195, 0.7936, 0.5879], ["Si", 0.7186, 0.1361, 0.5814], ["Si", 0.1137, 0.0728, 0.501], ["O", 0.0402, 0.1953, 0.91], ["O", 0.2989, 0.4762, 0.5858], ["O", 0.9896, 0.0893, 0.5186], ["O", 0.2934, 0.6955, 0.8194], ["O", 0.369, 0.3718, 0.4492], ["O", 0.5719, 0.6047, 0.8899], ["O", 0.5926, 0.6047, 0.971], ["O", 0.418, 0.366, 0.7579], ["O", 0.505, 0.2219, 0.8081], ["Si", 0.7994, 0.0748, 0.9158], ["O", 0.5959, 0.8062, 0.627], ["O", 0.0337, 0.7231, 0.8142], ["Si", 0.0768, 0.9847, 0.7402], ["O", 0.3731, 0.1681, 0.4718], ["O", 0.8554, 0.1225, 0.9563], ["O", 0.7411, 0.4017, 0.5104], ["Si", 0.1135, 0.7851, 0.6773], ["O", 0.8091, 0.149, 0.8763], ["Si", 0.3424, 0.1895, 0.9055], ["Si", 0.1746, 0.4427, 0.6055], ["Si", 0.0599, 0.8551, 0.821], ["O", 0.6484, 0.0905, 0.545], ["Si", 0.6705, 0.796, 0.6662], ["Si", 0.0303, 0.2898, 0.8758], ["Si", 0.9939, 0.633, 0.6187], ["Si", 0.2737, 0.1442, 0.7192], ["O", 0.9368, 0.6737, 0.5777], ["O", 0.7386, 0.0319, 0.6117], ["O", 0.0133, 0.2548, 0.6827], ["O", 0.9554, 0.3823, 0.9719], ["O", 0.1555, 0.6777, 0.7031], ["O", 0.6521, 0.2351, 0.6062], ["Si", 0.6069, 0.4299, 0.509], ["O", 0.124, 0.6398, 0.9909], ["Si", 0.1434, 0.6005, 0.946]]}, "definitions": "The barrier for holes is the channel's valence edge less the insulator's, and that for electrons is the insulator's conduction edge less the channel's. By our own rule, the glass's valence edge passes over one filled level for every 20 anions, which in oxides usually puts it 0.2 to 0.7 eV under the highest, and with nitrogen can put it further. Its conduction edge passes over up to as many empty levels that are spread over fewer than ten atoms.", "run_times": ["r²SCAN and HSE06 on the channel's crystal in our DFT code (8 atoms): 28 s on 16 vCPUs (AMD EPYC).", "melt, quench and vibrations of the glass with PET-MAD, 6 runs (117 atoms): 2,438 to 2,602 s each on 4 vCPUs (AMD EPYC).", "r²SCAN relaxation of the glass in our DFT code, 6 runs (117 atoms): 114 to 294 s each on 16 vCPUs (AMD EPYC, Intel Xeon).", "levels of the glass in our DFT code, once with HSE06 and twice with dielectric-dependent PBE0, 6 runs (117 atoms): 205 to 374 s each on 16 vCPUs (AMD EPYC, Intel Xeon).", "melt and quench of the insulator on the channel with PET-MAD, 10 runs (259 atoms): 637 to 1,427 s each on 16 vCPUs (AMD EPYC, Intel Xeon).", "r²SCAN relaxation of the stack in our DFT code, 10 runs (259 atoms): 169 to 756 s each on 16 vCPUs (AMD EPYC, Intel Xeon)."]}